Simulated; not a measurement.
{"formula": "CuFeRh4S8", "space_group": "F-43m", "property": "electric field gradients and quadrupole couplings", "method": {"name": "r²SCAN", "program": "dft", "known_error": "In our tests on 74 crystals, none a known magnet or with a U, 83 quadrupole couplings lay typically 10% from the measured ones, but small ones can be far off, and in four salts with nearly degenerate d orbitals Fe's Mössbauer splittings were mostly 1.6 to 3 times too large."}, "notes": ["The gradients are for atoms at rest. Vzz is the tensor's principal value of largest size. A coupling is the size of eQVzz/h, for the isotope's tabulated quadrupole moment Q (Stone, IAEA, INDC(NDS)-0833, 2021). A site's number counts its element's sites in the structure's order.", "The remaining notes are on the crystal's structure and ground state.", "r²SCAN's large moments can open a gap in a chalcogenide or pnictide of Fe, Co or Ni that is really a metal, as FeSe is, though a real gap may also be over twice as wide.", "r²SCAN can choose the wrong magnetic order, or give one to a crystal that really has none."], "structure": {"cell": {"a": 9.854}, "sites": [["Cu", "4a", 0, 0, 0], ["Fe", "4c", 0.25, 0.25, 0.25], ["Rh", "16e", 0.6265, 0.6265, 0.6265], ["S", "16e", 0.3837, 0.3837, 0.3837], ["S", "16e", 0.8648, 0.8648, 0.8648]], "relaxed_in": "r²SCAN", "starting_structure": "a calculated one from the Materials Project"}, "values": {"sites": {"Cu": {"Vzz_1e21_V_per_m2": -0.114, "asymmetry": 0.0, "isotope": "63Cu", "quadrupole_coupling_size_MHz": 0.607, "highest_NQR_line_MHz": 0.303}, "Fe": {"Vzz_1e21_V_per_m2": -0.112, "asymmetry": 0.0}, "Rh": {"Vzz_1e21_V_per_m2": -4.5, "asymmetry": 0.0}, "S1": {"Vzz_1e21_V_per_m2": 0.26, "asymmetry": 0.72, "Vzz_axis": "towards a neighbouring Fe", "isotope": "33S", "quadrupole_coupling_size_MHz": 0.434, "highest_NQR_line_MHz": 0.235}, "S2": {"Vzz_1e21_V_per_m2": -0.9, "asymmetry": 0.0, "Vzz_axis": "along ⟨111⟩ (towards a neighbouring Cu)", "isotope": "33S", "quadrupole_coupling_size_MHz": 1.51, "highest_NQR_line_MHz": 0.753}}}, "ground_state": {"method": "r²SCAN", "program": "dft", "energy_above_hull_meV_per_atom": 0, "magnetic_order": "antiferromagnetic"}, "notes_on_the_results": {"notes": ["By Löwdin's projections, S1's p orbital along the axis of Vzz holds 1.54 electrons, and the two across it 1.53 each on average; S2's p orbital along the axis of Vzz holds 1.55 electrons, and the two across it 1.47 each on average. These counts move charge from anions to cations, so they compare only between sites with like neighbours, and to about 0.03 electron. In our tests an imbalance of under 0.2 electron followed the gradient poorly.", "The gradients are those of the magnetic state, whose order, uneven filling of the orbitals or slight distortion can give a site a gradient or an asymmetry that the structure's symmetry forbids. Where it makes a site's atoms differ, the largest is given. Vzz runs from +0.17 to +0.26 at S1, from −0.90 to −0.63 at S2 and from −4.50 to −4.14 at Rh. An NQR line leaves out the hyperfine field of that order, which would split it."]}, "run_times": {"this_property": ["r²SCAN single point with electric field gradients (28 atoms, 108 k-points, spin-polarised): 39 s on 16 vCPUs (AMD EPYC).", "r²SCAN single point (28 atoms, 108 k-points, spin-polarised): 48 s on 16 vCPUs (AMD EPYC).", "Together these used 23 vCPU-minutes."]}}